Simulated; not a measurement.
{"reaction": "[Ce(C₂H₇O₇P₂)(H₂O)₆]²⁺ ⇌ [Ce(C₂H₆O₇P₂)(H₂O)₆]⁺ + H⁺", "what": "Loss of a proton from Ce(III) with 1 × 1-hydroxyethane-1,1-diphosphonate, at a net charge of +2", "ligand": {"name": "1-hydroxyethane-1,1-diphosphonate", "as_a_neutral_molecule": "C₂H₈O₇P₂", "SMILES_without_its_movable_protons,_and_with_its_donors_numbered": "[O-:1]P([O-:2])(=[O:3])C(C)([O-:7])P([O-:4])([O-:5])=[O:6]"}, "about": "An equilibrium in water at 25 °C and infinite dilution, of the sort that decides what wet etches, cleans and polishes dissolve and keep in solution. A complex here has one central atom, and is given in its lowest form found, with whatever number of bound waters that has. Ions and ligands are crossed to fill series, so many of these species would really precipitate, polymerise or react further, or form too slowly to be seen, and none of that is considered.", "series": ["Loss of a proton from M(III) with 1 × 1-hydroxyethane-1,1-diphosphonate, at a net charge of +2", "Loss of a proton from Ce(III) with 1 × L, at a net charge of +2", "Loss of a proton from Ce(III) with n × 1-hydroxyethane-1,1-diphosphonate, at a net charge of +4 − 2n", "Loss of a proton from Ce(III) with 1 × 1-hydroxyethane-1,1-diphosphonate, at a net charge of q"], "method": {"solvent": "There are two models of the water, both inside a continuum. The fuller one gives each solute 12 explicit outer waters, beyond any that are bound to its centre. The other has no outer waters. The continuum has no hydrogen bonds, and hydrates small or highly charged ions too weakly, so without outer waters a reaction that neutralises charge is often too favourable by many powers of ten.", "structures": "The learned potential OrbMol-v2, with a cheap continuum and corrections from DFT, searched the number of bound waters, the donors, the protons' places, the shape and the conformation. The lowest forms were then relaxed in B3LYP-D4 by PySCF, in C-PCM water with SMD's radii, with def2-SVP on H to F, def2-TZVP on heavier atoms (less the main groups' f functions), and diffuse functions on N, chalcogens and halogens. They were ranked by their free energy in ωB97M-V, the main method, less 8 kJ/mol for each bound water, which is our estimate of its gain from outer waters. The lowest was given outer waters, as were any close second and any likely form with one or two more bound waters, which may last only among outer ones. The lowest of those was then taken, by that method and the potential's vibrations, or by DFT's own where those were in doubt. It's used in every method. The model with no outer waters uses the form from which that cluster was begun, which needn't be its own lowest. Except under its clusters, a species is described below as it is with no outer waters.", "outer_waters": "The learned potential searched about 250 arrangements of the outer waters on that form, and B3LYP-D4 relaxed the whole of the likeliest cluster in which the solute keeps its protons and ligands. Its vibrations are from one-sided differences of DFT's forces, less the potential's estimate of their anharmonic error. A solute X has the chemical potential of X(H₂O)₁₂, less that of (H₂O)₁₂ at a twelfth of the liquid's concentration. One minimum so stands for the liquid's many arrangements. Bound waters may come off as it relaxes, which leaves more than 12 outer ones, and those further ones are subtracted at water's own chemical potential. The solute's conformation isn't searched again among the waters, so it may keep an inner hydrogen bond that they would really open. A free ligand, or an ion with only water's ligands, usually has the mean of two or three independent searches. Any CCSD(T) value with outer waters is ωB97M-V's, plus what CCSD(T) changes in the reaction without them, in which each proton is for this counted as H₃O⁺ less H₂O. There is none if a species has another form among the waters.", "free_energies": "All methods share the terms for nuclear motion: a rigid rotor with B3LYP-D4's unscaled harmonic vibrations, from differences of its forces, with Grimme's free-rotor entropy for modes under about 100 cm⁻¹. Small imaginary wavenumbers, which waters' nearly free turns often give, count as real. The terms include the spin's multiplicity and the symmetry number, which for a complex and its clusters is that of its donors on the nearest ideal polyhedron, halved if it's chiral and its ligand isn't. A linear complex has the whole molecule's, if that is larger. Other forms, conformers and orbital degeneracy aren't counted. Solutes are at 1 mol/L, and water is the pure liquid.", "stand_ins": "So it searched again, with a closed-shell element standing in for the centre, for the forms and outer waters of [Ce(C₂H₇O₇P₂)(H₂O)₆]²⁺, and for the forms and outer waters of [Ce(C₂H₆O₇P₂)(H₂O)₆]⁺. DFT relaxed both results with the real element, and the second was taken if it was clearly lower or a new form.", "energies": "Final energies are single points by PySCF, in the def2-TZVPD basis with density fitting, in SMD's continuum of water at 25 °C, with SMD18's radii for Br and I and at least 2 Å for each metal. Elements past Kr have def2's scalar-relativistic core potentials, and there is no other relativity, no spin–orbit coupling and no counterpoise correction. The second continuum is C-PCM, with 1.2 times the van der Waals radii (1.32 Å for H, and at least 2.4 Å for metals) and no surface tensions. The values in a vacuum are on the same structures. There most ions with two or more negative charges don't bind their last electrons, which only the basis holds in. Ce has def2-TZVP, with no diffuse functions. Open shells are unrestricted. Several fillings of the centre's open shell were tried where its levels lie close. ", "water": "With outer waters, a water molecule's chemical potential is the step from (H₂O)₁₂ to (H₂O)₁₃, by the means of about 16 searches of each. Without them, it's that of one molecule in the continuum, at 55.34 mol/L.", "protons": "With outer waters, the proton's chemical potential is calculated, as the step from (H₂O)₁₂ to H⁺(H₂O)₁₂. Without them it isn't calculated: its hydration free energy is −1112.5 kJ/mol, which Tissandier and colleagues derived from measurements (as given by Kelly, Cramer and Truhlar, J. Phys. Chem. B 111, 408).", "properties": "Charges, spins and Wiberg's bond orders are of ωB97M-V's orbitals in SMD, in intrinsic atomic orbitals that are built on the free atoms' Hartree–Fock orbitals. The frontier levels are that calculation's too, where the lowest empty one is often a diffuse state, and the dipole is about the centre of mass.", "tests": "Of 464 species that were searched again with twice the starts, 13 came out over 14 kJ/mol lower with outer waters, which is 2.5 powers of ten in a constant, and 13 as much higher. The largest fall was 25 kJ/mol. Of 925 searches of outer waters on ions that had several, 1 ended over 25 kJ/mol above their middle one, or the lower of two. Such a stray is left out, but wouldn't be noticed in a complex with a ligand, which nearly always has only one. In 189 reactions with no outer waters, ωB97M-V/def2-QZVPPD was 2.9 kJ/mol from the main method on average (4.2% of their free energies' mean size). In 189 reactions with no outer waters, ωB97M-V by Psi4 was 0.9 kJ/mol from the main method on average (1.3% of their free energies' mean size).", "runs": "The runs below include those on rival forms, whose warnings needn't apply to the forms that are used."}, "results": [{"model": "with 12 outer waters", "equation": "[Ce(C₂H₇O₇P₂)(H₂O)₆]²⁺ ⇌ [Ce(C₂H₆O₇P₂)(H₂O)₆]⁺ + H⁺", "known_error": "Against 183 pKa values of complexes and oxoacids that were measured, or follow from measured constants, ωB97M-V's values with 12 outer waters were 1.6 powers of ten off on average (26% of their mean size), with a mean error of −0.3. The other methods' average misses were: PBE0-D3(BJ) 2.2, r²SCAN-D4 2.6, CCSD(T) 2.1 (on 81). Between like-charged cases that differ only in the ion or the ligand, the 1548 changes were off by 55% of their measured mean size, and 90% of the 1221 of a power of ten or more had the right sign. Within one oxidation state, the 563 changes were off by 80% of their measured mean size, and 85% of the 362 of a power of ten or more had the right sign. The check of ωB97M-V, whose marks were 2 powers of ten, 50% and 85%, was missed. For the 27 with this case's charges, the mean error was −0.4, with a standard deviation of 1.6. For the 4 with this ligand, the mean error was +0.4. Too few have this ion to give an error for those.", "scatter": "Independent searches of one solute's outer waters scatter by about 6 kJ/mol, which here is a standard deviation of about 1.4 in the value.", "pKa": {"ωB97M-V": -2.8, "PBE0-D3(BJ)": -1.3, "r²SCAN-D4": -2.5}, "agreement": "The 3 methods agree in sign, and span 1.5, or 54% of ωB97M-V's value. They share the structures and the model of the water, whose errors aren't in that spread."}, {"model": "with no outer waters", "equation": "[Ce(C₂H₇O₇P₂)(H₂O)₆]²⁺ ⇌ [Ce(C₂H₆O₇P₂)(H₂O)₆]⁺ + H⁺", "known_error": "Against 184 pKa values of complexes and oxoacids that were measured, or follow from measured constants, ωB97M-V's values with no outer waters were 3.7 powers of ten off on average (61% of their mean size), with a mean error of −1.6. The other methods' average misses were: PBE0-D3(BJ) 3.7, r²SCAN-D4 3.6, LC-ωPBE-D3(BJ) 3.8, CCSD(T) 4.3 (on 98). Between like-charged cases that differ only in the ion or the ligand, the 1583 changes were off by 91% of their measured mean size, and 87% of the 1256 of a power of ten or more had the right sign. Within one oxidation state, the 564 changes were off by 118% of their measured mean size, and 85% of the 363 of a power of ten or more had the right sign. The check of ωB97M-V, whose marks were 2 powers of ten, 50% and 85%, was missed. For the 27 with this case's charges, the mean error was −3.1, with a standard deviation of 2.6. For the 4 with this ligand, the mean error was +0.4. Too few have this ion to give an error for those.", "pKa": {"ωB97M-V": -2.7, "PBE0-D3(BJ)": 1.1, "r²SCAN-D4": -1.2, "LC-ωPBE-D3(BJ)": 0.3}, "agreement": "The 4 methods differ in sign, and span 3.8, or 141% of ωB97M-V's value. They share the structures and the model of the water, whose errors aren't in that spread.", "in_another_continuum": {"ωB97M-V in C-PCM": -5.0}}], "free_energy's_parts_kJ_per_mol": {"ωB97M-V energy in a vacuum": 820.2, "ωB97M-V SMD solvation": 327.2, "the protons' cited hydration": -1112.5, "B3LYP-D4 nuclear motion, with spin and symmetry": -50.5, "total with no outer waters": -15.7, "ωB97M-V change to the model with outer waters": -0.4, "total with 12 outer waters": -16.1}, "species": [{"species": "[Ce(C₂H₇O₇P₂)(H₂O)₆]²⁺", "spin": "doublet", "spins_tried": ["doublet"], "ωB97M-V_⟨S²⟩": 0.75, "coordination_number": 8, "shape": "square antiprismatic", "bonds_to_the_centre": [{"donor": "phosphoryl O of C₂H₇O₇P₂", "B3LYP-D4_lengths_Å": [2.45, 2.501], "ωB97M-V_bond_orders": [0.43, 0.38]}, {"donor": "H₂O", "B3LYP-D4_lengths_Å": [2.556, 2.588, 2.593, 2.595, 2.599, 2.601], "ωB97M-V_bond_orders": [0.32, 0.29, 0.29, 0.29, 0.29, 0.3]}], "ωB97M-V_charges_e": {"Ce": 1.5, "C₂H₇O₇P₂": -0.4, "H₂O, on average": 0.15}, "ωB97M-V_spin_on_the_centre": 1.0, "the_ligands'_movable_protons_are_on": {"phosphoryl O": 3, "alcohol O": 1}, "most_positive_proton": {"on": "O", "ωB97M-V_charge_e": 0.451, "B3LYP-D4_bond_length_Å": 0.974}, "ωB97M-V_levels_eV": {"highest filled": -9.085, "lowest empty": 0.273}, "ωB97M-V_dipole_D": 22.35, "ωB97M-V_SMD_solvation_energy_kJ_per_mol": -919.2, "B3LYP-D4_zero_point_energy_kJ_per_mol": 686.6, "symmetry_number": 1.0, "searched": {"relaxations by the learned potential": 700, "constitutions ranked by DFT": 87, "forms that DFT began to relax": 23}, "other_forms": [{"form": "[Ce(C₂H₇O₇P₂)(H₂O)₅]²⁺", "spin": "doublet", "shape": "capped trigonal prismatic", "donors": {"phosphoryl O of C₂H₇O₇P₂": 2, "H₂O": 5}, "the_ligands'_movable_protons_are_on": {"phosphoryl O": 3, "alcohol O": 1}, "free_energy_above_it_with_no_outer_waters_kJ_per_mol": {"ωB97M-V": 6.8, "PBE0-D3(BJ)": 2.8, "r²SCAN-D4": 6.7, "LC-ωPBE-D3(BJ)": 1.6}}], "B3LYP-D4_harmonic_wavenumbers_cm⁻¹": "28 34 49 54 62 71 74 79 84 88 92 102 104 109 114 117 121 137 142 161 179 182 200 211 212 220 222 227 231 236 240 249 252 255 261 268 277 282 286 292 298 303 321 347 369 374 379 386 389 405 407 431 442 445 481 486 507 530 627 697 735 777 786 865 889 903 938 968 1018 1057 1093 1106 1120 1135 1176 1201 1317 1386 1436 1443 1558 1561 1563 1567 1598 1600 3047 3136 3154 3270 3446 3521 3735 3736 3740 3755 3756 3757 3758 3805 3806 3835 3836 3836 3838", "B3LYP-D4_atoms_Å": "Ce 0.000 0.000 0.000; O -2.176 0.513 1.002; P -3.509 -0.180 0.851; O -4.052 -0.309 -0.547; O -4.614 0.535 1.749; C -3.320 -1.910 1.506; C -4.671 -2.541 1.846; O -2.462 -1.852 2.649; P -2.447 -2.840 0.171; O -1.105 -2.241 -0.091; O -2.391 -4.371 0.543; O -3.425 -2.874 -1.060; H -5.342 -2.537 0.977; H -4.528 -3.582 2.174; H -5.142 -1.973 2.659; O -1.628 0.116 -2.025; O 0.179 -1.072 2.314; O 1.314 -1.279 -1.836; O 2.508 0.200 0.624; O 0.170 2.158 1.439; O 0.795 1.938 -1.520; H -0.740 -1.367 2.521; H 1.393 1.709 -2.250; H -1.597 0.968 -2.486; H 0.818 -2.005 -2.248; H 2.985 0.973 0.281; H 0.997 2.286 1.930; H -1.647 -4.642 1.110; H -4.309 0.822 2.628; H -2.559 -2.668 3.169; H 2.745 0.147 1.564; H 0.436 -0.477 3.034; H 1.211 2.690 -1.070; H -0.538 2.223 2.100; H -2.548 0.031 -1.689; H -3.827 -1.969 -1.180; H 2.165 -1.666 -1.572", "its_clusters_with_outer_waters": [{"hydrogen_bonds_given_to_the_outer_waters": 14, "hydrogen_bonds_taken_from_them": 6, "ωB97M-V_charge_on_them_e": 0.7, "B3LYP-D4_bonds_to_the_centre_Å": {"phosphoryl O of C₂H₇O₇P₂": [2.405, 2.463], "H₂O": [2.582, 2.609, 2.623, 2.631, 2.633, 2.648]}, "ωB97M-V_chemical_potential_less_that_with_no_outer_waters_kJ_per_mol": -42.4}], "the_first_cluster's_B3LYP-D4_atoms_Å": "Ce 0.000 0.000 0.000; O -2.113 0.221 1.127; P -3.425 -0.519 1.008; O -4.039 -0.486 -0.373; O -4.461 0.054 2.056; C -3.115 -2.260 1.572; C -4.417 -3.017 1.841; O -2.335 -2.095 2.763; P -2.050 -3.156 0.351; O -1.036 -2.222 -0.235; O -1.381 -4.349 1.121; O -2.947 -3.896 -0.685; H -5.063 -3.014 0.953; H -4.209 -4.062 2.115; H -4.953 -2.537 2.671; O -1.696 0.107 -1.944; O 0.231 -1.145 2.333; O 1.223 -1.381 -1.878; O 2.594 -0.066 0.436; O 0.046 2.075 1.604; O 0.920 2.058 -1.390; H -0.695 -1.365 2.597; H 1.655 1.685 -1.927; H -1.755 1.037 -2.259; H 1.735 -2.024 -1.338; H 2.995 0.396 1.207; H 0.278 1.759 2.507; H -0.459 -4.142 1.502; H -4.071 0.695 2.745; H -2.297 -2.944 3.277; H 2.831 -1.020 0.475; H 0.579 -0.489 2.985; H 1.372 2.669 -0.764; H -0.832 2.530 1.665; H -2.572 -0.100 -1.554; H -3.628 -3.340 -1.242; H 1.906 -0.779 -2.241; O 2.704 -2.797 0.024; H 3.477 -3.359 -0.133; H 2.165 -3.258 0.708; O -3.491 1.807 3.696; H -2.767 1.455 4.236; H -3.058 2.406 3.035; O 2.164 3.428 0.720; H 2.154 4.391 0.824; H 1.331 3.094 1.145; O 1.217 0.916 3.803; H 1.193 1.090 4.755; H 2.113 1.182 3.483; O -2.187 -4.367 4.225; H -1.591 -4.285 4.986; H -1.772 -5.036 3.658; O 3.117 0.636 -2.197; H 4.000 0.803 -2.559; H 3.226 0.465 -1.234; O -3.656 2.626 -0.637; H -2.935 2.731 -1.296; H -3.873 1.676 -0.658; O -2.391 3.287 1.685; H -2.882 3.056 0.850; H -2.410 4.254 1.747; O 3.446 1.640 2.401; H 4.364 1.795 2.671; H 3.177 2.418 1.857; O -1.501 2.816 -2.418; H -0.564 2.703 -2.131; H -1.476 3.230 -3.293; O -4.644 -2.513 -1.943; H -4.501 -1.681 -1.412; H -4.363 -2.303 -2.847; O 0.976 -3.692 1.992; H 0.813 -2.748 2.260; H 1.308 -4.150 2.780"}, {"species": "[Ce(C₂H₆O₇P₂)(H₂O)₆]⁺", "spin": "doublet", "spins_tried": ["doublet"], "ωB97M-V_⟨S²⟩": 0.75, "coordination_number": 9, "shape": "capped square antiprismatic", "bonds_to_the_centre": [{"donor": "phosphoryl O of C₂H₆O₇P₂", "B3LYP-D4_lengths_Å": [2.451, 2.49], "ωB97M-V_bond_orders": [0.45, 0.4]}, {"donor": "alcohol OH of C₂H₆O₇P₂", "B3LYP-D4_lengths_Å": [2.711], "ωB97M-V_bond_orders": [0.23]}, {"donor": "H₂O", "B3LYP-D4_lengths_Å": [2.598, 2.602, 2.628, 2.633, 2.635, 2.642], "ωB97M-V_bond_orders": [0.29, 0.28, 0.27, 0.27, 0.27, 0.27]}], "ωB97M-V_charges_e": {"Ce": 1.42, "C₂H₆O₇P₂": -1.33, "H₂O, on average": 0.15}, "ωB97M-V_spin_on_the_centre": 1.01, "the_ligands'_movable_protons_are_on": {"phosphoryl O": 2, "alcohol O, bound to the centre": 1}, "most_positive_proton": {"on": "O", "ωB97M-V_charge_e": 0.432, "B3LYP-D4_bond_length_Å": 0.973}, "ωB97M-V_levels_eV": {"highest filled": -8.949, "lowest empty": 0.299}, "ωB97M-V_dipole_D": 33.43, "ωB97M-V_SMD_solvation_energy_kJ_per_mol": -592.0, "B3LYP-D4_zero_point_energy_kJ_per_mol": 655.9, "symmetry_number": 1, "searched": {"relaxations by the learned potential": 924, "constitutions ranked by DFT": 101, "forms that DFT began to relax": 28}, "other_forms": [{"form": "[Ce(C₂H₆O₇P₂)(H₂O)₆]⁺", "spin": "doublet", "shape": "square antiprismatic", "donors": {"phosphoryl O of C₂H₆O₇P₂": 2, "H₂O": 6}, "the_ligands'_movable_protons_are_on": {"phosphoryl O": 2, "alcohol O": 1}, "free_energy_above_it_with_no_outer_waters_kJ_per_mol": {"ωB97M-V": 1.5, "PBE0-D3(BJ)": -5.2, "r²SCAN-D4": -4.3, "LC-ωPBE-D3(BJ)": 0.7}}, {"form": "[Ce(C₂H₆O₇P₂)(H₂O)₅]⁺", "spin": "doublet", "shape": "capped trigonal prismatic", "donors": {"phosphoryl O of C₂H₆O₇P₂": 2, "H₂O": 5}, "the_ligands'_movable_protons_are_on": {"phosphoryl O": 2, "alcohol O": 1}, "free_energy_above_it_with_no_outer_waters_kJ_per_mol": {"ωB97M-V": 2.4, "PBE0-D3(BJ)": -7.4, "r²SCAN-D4": 0.6, "LC-ωPBE-D3(BJ)": -5.7}}], "B3LYP-D4_harmonic_wavenumbers_cm⁻¹": "15i 27 37 51 55 67 76 83 90 95 97 104 110 113 121 126 132 139 141 144 148 162 185 197 202 207 214 216 222 224 230 233 248 259 259 278 280 292 299 309 315 326 360 362 378 381 383 396 398 413 420 430 444 464 473 484 523 528 536 628 661 782 838 854 910 998 1027 1044 1088 1108 1132 1138 1182 1223 1295 1383 1432 1441 1558 1560 1564 1570 1575 1586 3041 3128 3141 3314 3706 3732 3744 3748 3755 3757 3758 3758 3815 3828 3834 3837 3837 3840", "B3LYP-D4_atoms_Å": "Ce 0.000 0.000 0.000; O -0.332 0.236 -2.417; P 0.792 0.336 -3.440; O 0.439 -0.532 -4.740; O 1.192 1.715 -3.852; C 2.195 -0.567 -2.629; C 3.484 -0.539 -3.439; O 2.357 0.066 -1.337; P 1.612 -2.280 -2.226; O 0.800 -2.156 -0.954; O 2.925 -3.159 -1.927; O 0.969 -2.861 -3.448; H 3.351 -1.071 -4.392; H 4.299 -1.018 -2.879; H 3.767 0.501 -3.661; O -2.242 1.302 0.154; O -0.998 -1.136 2.150; O 0.068 1.631 2.069; O -2.015 -1.538 -0.712; O 0.704 2.464 -0.644; O 1.988 -0.727 1.512; H -3.051 0.801 -0.034; H 1.740 -0.988 2.413; H -2.501 -1.906 0.042; H -1.961 -1.050 2.234; H 0.047 3.138 -0.409; H -1.565 -2.298 -1.117; H 0.870 2.169 2.154; H 2.759 0.944 -1.446; H -0.825 -2.089 2.209; H 3.328 -2.989 -1.058; H -2.400 1.743 1.004; H 0.457 -1.498 -4.506; H 2.448 -1.496 1.140; H 0.815 2.544 -1.608; H 0.000 1.140 2.903", "forms_compared_with_outer_waters": {"about": "Each is from its own search, and as DFT left it. Their free energies are by ωB97M-V and B3LYP-D4's vibrations, since the learned potential's were in doubt here.", "forms": [{"form": "[Ce(C₂H₆O₇P₂)(H₂O)₆]⁺", "spin": "doublet", "shape": "capped square antiprismatic", "donors": {"phosphoryl O of C₂H₆O₇P₂": 2, "alcohol OH of C₂H₆O₇P₂": 1, "H₂O": 6}, "the_ligands'_movable_protons_are_on": {"phosphoryl O": 2, "alcohol O, bound to the centre": 1}, "free_energy_kJ_per_mol": 0}, {"form": "[Ce(C₂H₆O₇P₂)(H₂O)₆]⁺", "spin": "doublet", "shape": "square antiprismatic", "donors": {"phosphoryl O of C₂H₆O₇P₂": 2, "H₂O": 6}, "the_ligands'_movable_protons_are_on": {"phosphoryl O": 2, "alcohol O": 1}, "free_energy_kJ_per_mol": 17}]}, "its_clusters_with_outer_waters": [{"hydrogen_bonds_given_to_the_outer_waters": 14, "hydrogen_bonds_taken_from_them": 10, "ωB97M-V_charge_on_them_e": 0.27, "B3LYP-D4_bonds_to_the_centre_Å": {"phosphoryl O of C₂H₆O₇P₂": [2.473, 2.518], "alcohol OH of C₂H₆O₇P₂": [2.747], "H₂O": [2.539, 2.604, 2.638, 2.638, 2.66, 2.715]}, "ωB97M-V_chemical_potential_less_that_with_no_outer_waters_kJ_per_mol": -49.8}], "the_first_cluster's_B3LYP-D4_atoms_Å": "Ce 0.000 0.000 0.000; O -0.074 0.145 -2.513; P 1.119 0.403 -3.419; O 1.108 -0.586 -4.674; O 1.270 1.808 -3.934; C 2.574 -0.100 -2.386; C 3.915 0.177 -3.059; O 2.420 0.615 -1.147; P 2.377 -1.878 -1.922; O 1.345 -1.910 -0.812; O 3.765 -2.387 -1.356; O 2.039 -2.649 -3.178; H 4.035 -0.451 -3.953; H 4.736 -0.044 -2.362; H 3.982 1.230 -3.365; O -2.561 0.616 0.136; O -0.679 -1.632 1.959; O -0.271 1.579 2.193; O -1.580 -1.802 -1.021; O -0.183 2.480 -0.512; O 2.074 -0.207 1.652; H -2.740 0.903 -0.794; H 1.751 -0.279 2.574; H -2.179 -2.273 -0.422; H -1.645 -1.808 1.852; H 0.416 3.055 0.009; H -1.230 -2.461 -1.669; H 0.363 2.327 2.089; H 2.581 1.583 -1.303; H -0.203 -2.475 1.779; H 3.798 -2.426 -0.351; H -2.742 1.396 0.715; H 1.332 -1.507 -4.382; H 2.653 -0.992 1.515; H -0.327 2.896 -1.395; H -0.001 1.088 2.998; O 1.442 3.585 1.402; H 1.542 4.462 1.801; H 2.330 3.144 1.451; O -2.580 1.264 -2.548; H -1.723 0.783 -2.637; H -2.308 2.189 -2.686; O 2.894 -5.268 -3.458; H 2.610 -4.333 -3.343; H 3.497 -5.428 -2.717; O 0.552 -0.335 3.977; H -0.018 -0.960 3.468; H 0.523 -0.604 4.906; O 3.587 -2.502 1.279; H 2.841 -3.126 1.435; H 4.310 -2.770 1.867; O -2.757 2.654 1.943; H -3.340 2.444 2.688; H -1.863 2.324 2.207; O -3.317 -1.748 1.293; H -3.250 -0.848 0.893; H -4.072 -1.724 1.899; O 3.659 2.045 1.476; H 4.168 2.111 2.298; H 3.146 1.204 1.556; O -0.621 -3.482 -2.964; H -0.635 -4.426 -2.747; H 0.332 -3.260 -3.070; O -0.700 3.454 -3.010; H 0.004 2.922 -3.460; H -0.494 4.381 -3.202; O 2.736 3.202 -1.935; H 2.151 3.787 -1.429; H 2.218 2.951 -2.730; O 1.077 -3.638 1.207; H 1.130 -3.151 0.346; H 0.835 -4.550 0.988"}], "run_times": ["a search by a learned potential (OrbMol-v2, with a cheap continuum), with single points by B3LYP-D4 in C-PCM water in PySCF, 2 runs (42 to 43 atoms): 2,082 to 4,796 s each on 16 vCPUs (AMD EPYC).", "relaxation of the likeliest forms by B3LYP-D4 in C-PCM water, in PySCF, 8 runs (36 to 43 atoms): 3,389 to 8,492 s each on 32 vCPUs (AMD EPYC, Intel Xeon).", "a search by a learned potential, with no result as it passed its time limit, 2 runs: 5,404 s each on 16 vCPUs (AMD EPYC).", "a search by a learned potential (OrbMol-v2, with a cheap continuum), with single points and forces by B3LYP-D4 in C-PCM water in PySCF (43 atoms): 4,457 s on 32 vCPUs (AMD EPYC).", "a search by a learned potential (OrbMol-v2, with a cheap continuum and a closed-shell stand-in for the centre), with single points and forces by B3LYP-D4 in C-PCM water in PySCF (43 atoms): 3,636 s on 32 vCPUs (AMD EPYC).", "a search by a learned potential (OrbMol-v2, with a cheap continuum), with single points by B3LYP-D4 in C-PCM water in PySCF (3 atoms): 18 s on 8 vCPUs (AMD EPYC).", "relaxation of the likeliest forms by B3LYP-D4 in C-PCM water, in PySCF (3 atoms): 17 s on 4 vCPUs (AMD EPYC).", "vibrations by B3LYP-D4 in C-PCM water, in PySCF (3 atoms): 5 s on 4 vCPUs (AMD EPYC).", "def2-TZVPD single points in PySCF, in four functionals in SMD water, and in ωB97M-V also in C-PCM and a vacuum (3 atoms): 11 s on 4 vCPUs (AMD EPYC).", "def2-TZVPD single points in PySCF, in four functionals in SMD water, and in ωB97M-V also in C-PCM and a vacuum, 22 runs (33 to 43 atoms): 1,218 to 2,752 s each on 16 vCPUs (AMD EPYC, Intel Xeon).", "vibrations by B3LYP-D4 in C-PCM water, in PySCF, 17 runs (33 to 37 atoms): 1,212 to 2,702 s each on 32 vCPUs (AMD EPYC, Intel Xeon).", "relaxation of the likeliest forms by B3LYP-D4 in C-PCM water, in PySCF, 2 runs (33 to 34 atoms): 1,020 to 1,090 s each on 16 vCPUs (AMD EPYC, Intel Xeon).", "a search for forms with more bound waters by a learned potential (OrbMol-v2, with a cheap continuum), with single points by B3LYP-D4 in C-PCM water in PySCF (40 atoms): 417 s on 16 vCPUs (AMD EPYC).", "a search of outer waters by a learned potential (OrbMol-v2, with a cheap continuum), 4 runs (72 to 76 atoms): 1,313 to 2,493 s each on 32 vCPUs (AMD EPYC, Intel Xeon).", "relaxation with outer waters by B3LYP-D4 in C-PCM water, in PySCF, 8 runs (72 to 76 atoms): 2,387 to 5,587 s each on 32 vCPUs (AMD EPYC, Intel Xeon).", "a search of outer waters by a learned potential (OrbMol-v2, with a cheap continuum), with a closed-shell stand-in for the centre, 4 runs (72 to 76 atoms): 2,194 to 3,184 s each on 32 vCPUs (AMD EPYC).", "def2-TZVPD single points in PySCF, in three functionals in SMD water, 4 runs (72 to 76 atoms): 2,046 to 3,504 s each on 60 vCPUs (AMD EPYC, Intel Xeon).", "vibrations with outer waters by B3LYP-D4 in C-PCM water, in PySCF, 33 runs (72 to 73 atoms): 2,420 to 7,294 s each on 32 vCPUs (AMD EPYC, Intel Xeon).", "a search by a learned potential (OrbMol-v2, with a cheap continuum), with single points and forces by B3LYP-D4 in C-PCM water in PySCF, 2 runs (42 atoms): 3,927 to 4,277 s each on 16 vCPUs (AMD EPYC, Intel Xeon).", "a search by a learned potential (OrbMol-v2, with a cheap continuum and a closed-shell stand-in for the centre), with single points by B3LYP-D4 in C-PCM water in PySCF (42 atoms): 4,992 s on 16 vCPUs (AMD EPYC).", "a search by a learned potential (OrbMol-v2, with a cheap continuum and a closed-shell stand-in for the centre), with single points and forces by B3LYP-D4 in C-PCM water in PySCF (42 atoms): 4,544 s on 16 vCPUs (AMD EPYC).", "def2-TZVPD single points in PySCF, in four functionals in SMD water, and in ωB97M-V also in C-PCM and a vacuum, 2 runs (30 atoms): 2,042 to 2,151 s each on 8 vCPUs (Intel Xeon)."]}